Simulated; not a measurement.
{"property": "capture of carriers at a defect's level", "host": "β-Ga₂O₃", "formula": "Ga2O3", "space_group": "C2/m", "defect": "Li on a site of Ga next to an interstitial H", "symbol": "Li_Ga–H_i", "level": "(0/-1)", "lies_on": "site 1 of Ga's 2 kinds (4 O at a mean 1.84 Å in the crystal)", "series": ["Capture at the levels of Li_Ga–H_i in β-Ga₂O₃", "Capture at the (0/-1) level of Li_Ga in β-Ga₂O₃, alone and with a neighbouring defect", "Capture at the (0/-1) level of H_i in β-Ga₂O₃, alone and with a neighbouring defect"], "method": "Every value is calculated by DFT, and not measured, in our plane-wave PAW DFT code. Each is under its method's name: the screened hybrid HSE06; DD-r²SCAN, which is r²SCAN with a share of 1/ε∞ = 0.265 of unscreened exact exchange; the middle-range hybrid HISS; or plain r²SCAN, whose gap is too narrow. The cell has 170 sites, on r²SCAN's lattice, with one mean-value k-point and smooth cutoffs centred on 510 eV (HSE06 and HISS) and 540 eV (DD-r²SCAN and r²SCAN). Each charge's start came from a search of many sites, shapes and spins in r²SCAN and HSE06, on an earlier build. HSE06 relaxed those starts. To find two states that a downhill path joins, one charge's structure is then given the other charge and relaxed. Each method relaxed both states at those spins, and followed each along the line through the minima, with closed shells kept unpolarised. Lower electronic states were searched for at both minima's structures, and not at the other points. The points take a looser SCF tolerance than the default, which moved a test's energy by under 0.2 meV. Where the carrier leaves its orbital on the defect, the difference of the two curves is extended as a straight line. Levels have Kumagai and Oba's correction (Phys. Rev. B 89, 195205), and count from that method's own band edges. The ions beyond the cell are added, as a second vibration that a point charge displaces, to the relaxation energies, Huang–Rhys factors, light, barriers and cross-sections. Cross-sections follow Alkauskas, Yan and Van de Walle (Phys. Rev. B 90, 075202), on each method's anharmonic curves. All take HSE06's electron–phonon coupling with the bands within 26 meV of the edge, uncorrected for the cell's charge, and a point charge's Sommerfeld factor at HSE06's harmonic mean mass. That analysis is by our own code. There is no spin–orbit coupling, dispersion term, vibrational entropy or narrowing of the gap by vibrations.", "lab_check": {"result": "This kind missed most of the marks that were set before it was compared with measurements. Only its levels passed. The figures are HSE06's, mostly for Si, Ge and GaN, and no gate oxide or silicon nitride was checked.", "levels": "Passed in HSE06 and DD-r²SCAN, and missed in the other two. 55 of 57 were found, and missed by 0.13 eV on average (10% of the gap), and by up to 0.67. DD-r²SCAN's missed by 0.13, HISS's by 0.18 and r²SCAN's by 0.28. Differences within a host missed by 0.14 eV, which is 90% of their mean size, though those over 0.2 eV had the right sign in 93% of pairs. The only three in oxides (Ga₂O₃ and ZnO) were all about 0.4 eV too shallow (34 to 71% of their depth). HSE06's gaps of GaN and AlN are 8% too narrow, and the other hybrids' 5 to 16% too wide. Oxides' gaps may be further off.", "relaxation_energies": "Missed. 20 were too large by 0.17 eV on average (53% of the measured mean), as an offset and not a factor, and the other hybrids' were larger still. In GaN about 0.07 eV of that comes from how the measured ones are defined. Changes within a host were good to 28%, and those over 0.1 eV had the right sign in 96% of pairs. Ten phonon energies were 37% too low, largely as they leave out the ions beyond the cell.", "light": "Missed. All 16 energies were too low, by 0.45 eV on average (17%; DD-r²SCAN's missed by 12% and HISS's by 11%) and by up to 1.3 in ZnO, though changes over 0.2 eV within a host all had the right sign. Ten widths in GaN were within 11% on average, but their order was unreliable.", "cross_sections": "Missed badly. 30 of 44 got a value. The 16 that release under three times their relaxation energy were off by a median factor of 10, and by up to 10⁵. The other 14 were off by a median factor of about 6,000, and by up to 10¹⁰ or more, nearly all too low, as were all 7 at attractive centres.", "barriers": "Missed. The cross-sections' own had a value for only 11, which missed by 0.02 eV on average, or as much as their size. Of the 16 classical barriers on the curves, 8 were under 0.1 eV, and the rest were 0.12 to 2.3 eV. So a high barrier or a small cross-section here doesn't show that the real capture is slow."}, "known_error": "A random sample, of 69 levels of 25 defects, was repeated in HSE06 in a cell about twice as large, at one k-point. In gaps over 2 eV the levels moved by 0.3% of the gap on average, the relaxation energies by 1.5% of their mean and the barriers by 5% of theirs. In narrower gaps those were 1.3%, 7% and 27%, the last mostly in a few cases. Cross-sections typically moved under twofold, but at worst by over 10⁵ (in Ge). By the later, fuller set of those repeats, about one in nine distances between the minima, and one in seven Huang–Rhys factors, moved by 10% or more. Searching 26 crossings in all coordinates changed their barriers by about 20% of their mean, and lowered 5 by over 0.1 eV. In a small cell, VASP's HSE06 repeated 172 sums of the two relaxation energies to 0.3% of their mean in the wider gaps, and to 0.5% in the narrower. In one more it ended in another electronic state, and was 55% higher. A barrier that rests on an extended curve is rough. Searching 61 defects again, with three times the random moves, found a lower state at 7 of their 183 stable charges (4%).", "definitions": "Q is the mass-weighted distance along the straight line from the higher charge's minimum (x = 0) to the lower's (x = 1). A charge's relaxation energy is its energy at the other's structure above its own minimum. Its phonon energy is from the cell's curvature along Q about that minimum, and its Huang–Rhys factor counts the phonons in its relaxation. A barrier on the curves is the least classical energy at which the two states meet, with the carrier at its band's edge. Tunnelling or a crossing off the line can make a real activation energy far lower, and a repulsive centre's field adds to it. Marcus's is (released − λ)²/4λ, for the mean relaxation energy λ, where the two are within twofold. A capture is inverted if it releases more than the final charge's relaxation energy. Light's energies are vertical ones, between the level and that band's edge. They're given where they lie in the gap and both charges keep the carrier on the defect, and don't show that it glows. A width is at half height, for a Gaussian. It takes one vibration along the line for all those in the cell, and so is narrower than they would give wherever soft and stiff ones both take part. A cross-section is for direct capture by many phonons alone, into one final structure, and is the coefficient over √(3kT/m), with the density-of-states mass. It leaves out capture through excited or hydrogen-like states, other vibrations, Auger capture and light, so a real one can be far larger. The carrier is taken to be in its band, though many oxides trap holes by themselves. A host's atom between the sites, with an empty site beside it, has sometimes just swung aside by about 1 Å, with its bonds whole. A small v is a vacancy.", "notes_with_values_in_HSE06_unless_they_name_another_method": ["In this host HSE06 traps a hole with no defect, about 0.24 eV from its band's edge. So a defect binds one only by as much as its level is deeper than that.", "Some of these results are doubtful; see the notes after them."], "band_gap_eV": {"HSE06": 4.21, "DD-r²SCAN": 5.54, "HISS": 5.39, "r²SCAN": 3.02}, "level_above_valence_band_eV": {"HSE06": 1.34, "DD-r²SCAN": 2.14, "HISS": 1.95, "r²SCAN": 0.6}, "distance_between_the_minima_u½Å": {"HSE06": 2.32, "DD-r²SCAN": 2.38, "HISS": 2.43, "r²SCAN": 2.08}, "longest_move_of_an_atom_Å": {"HSE06": 0.23, "DD-r²SCAN": 0.2, "HISS": 0.18, "r²SCAN": 0.23}, "part_of_each_relaxation_energy_from_ions_beyond_the_cell_eV": 0.3, "states": [{"charge": 0, "net_spin_μB": 1, "structure_in_HSE06": "One Li lies on a 4-fold site of Ga, with 4 O at 1.79 to 2.02 Å and 1 H at 2.14 Å. One H lies between the sites, with 1 O at 0.96 Å. Those two atoms are 2.14 Å apart.", "relaxation_is_a_rough_one_from_an_extended_curve_in": "r²SCAN", "relaxation_energy_eV": {"HSE06": 1.03, "DD-r²SCAN": 1.3, "HISS": 1.37, "r²SCAN": 0.6}, "phonon_energy_meV": {"HSE06": 37, "DD-r²SCAN": 38, "HISS": 38, "r²SCAN": 33}, "Huang_Rhys_factor": {"HSE06": 24.0, "DD-r²SCAN": 30.0, "HISS": 32.0, "r²SCAN": 13.0}}, {"charge": -1, "net_spin_μB": 0, "structure_in_HSE06": "One Li lies on a 4-fold site of Ga, with 4 O at 1.81 to 2.07 Å and 1 H at 2.17 Å. One H lies between the sites, with 1 O at 0.96 Å. Those two atoms are 2.17 Å apart.", "relaxation_energy_eV": {"HSE06": 1.37, "DD-r²SCAN": 1.46, "HISS": 1.51, "r²SCAN": 1.15}, "phonon_energy_meV": {"HSE06": 42, "DD-r²SCAN": 44, "HISS": 44, "r²SCAN": 41}, "Huang_Rhys_factor": {"HSE06": 29.0, "DD-r²SCAN": 30.0, "HISS": 31.0, "r²SCAN": 25.0}}], "electron_capture": {"reaction": "Li_Ga–H_i(0) + e⁻ → Li_Ga–H_i(-1)", "centre": "neutral", "energy_released_eV": {"HSE06": 2.87, "DD-r²SCAN": 3.41, "HISS": 3.44, "r²SCAN": 2.43}, "Marcus's_barrier_eV": {"HSE06": 0.58, "DD-r²SCAN": 0.75, "HISS": 0.7, "r²SCAN": 0.68}, "emitted_light_eV": {"HSE06": 1.5, "DD-r²SCAN": 1.95, "HISS": 1.94, "r²SCAN": 1.27}, "its_width_at_0_K_eV": {"HSE06": 0.62, "DD-r²SCAN": 0.63, "HISS": 0.64, "r²SCAN": 0.61}, "absorbed_light_that_frees_the_carrier_eV": {"HSE06": 3.91, "DD-r²SCAN": 4.7, "HISS": 4.81}, "doubts_on_the_cross_section": "The coupling along the line is very weak, as it is where symmetry forbids it, so other vibrations, or a band just past the edge, may carry the capture.", "direct_multiphonon_cross_section_at_300_K_cm²": {"HSE06": 9.9e-23, "DD-r²SCAN": "under 1e-24", "HISS": "under 1e-24", "r²SCAN": 7.2e-22}, "in_HSE06": {"coupling_eV_per_u½Å": 0.0011, "coupling_taken_at": "Li_Ga–H_i(0)", "Sommerfeld_factor_at_300_K": 1.0, "coefficient_at_300_K_cm³_per_s": 2.2e-15, "cross_section_cm²": {"150 K": 1.5e-23, "450 K": 5.6e-22}, "its_activation_energy_near_300_K_eV": 0.1}}, "hole_capture": {"reaction": "Li_Ga–H_i(-1) + h⁺ → Li_Ga–H_i(0)", "centre": "attractive", "energy_released_eV": {"HSE06": 1.34, "DD-r²SCAN": 2.14, "HISS": 1.95, "r²SCAN": 0.6}, "barrier_rests_on_an_extended_curve_in": "HSE06, DD-r²SCAN, HISS and r²SCAN", "barrier_on_the_curves_eV": {"HSE06": 0.01, "HISS": 0.07, "r²SCAN": 0.0}, "Marcus's_barrier_eV": {"HSE06": 0.0, "DD-r²SCAN": 0.1, "HISS": 0.05, "r²SCAN": 0.02}, "emitted_light_eV": {"HSE06": 0.3, "DD-r²SCAN": 0.84, "HISS": 0.58}, "its_width_at_0_K_eV": {"DD-r²SCAN": 0.57}, "absorbed_light_that_frees_the_carrier_eV": {"HSE06": 2.71, "DD-r²SCAN": 3.59, "HISS": 3.46, "r²SCAN": 1.75}, "doubts_on_the_cross_section": "A value over 1.1e-14 cm² passes what s-wave scattering allows at 300 K, so it only shows that the capture is very fast.", "direct_multiphonon_cross_section_at_300_K_cm²": {"HSE06": 1.3e-13, "DD-r²SCAN": 3.5e-15, "HISS": 2.8e-14, "r²SCAN": 1.7e-13}, "its_range_among_the_hybrids_in_decades": 1.6, "in_HSE06": {"coupling_eV_per_u½Å": 0.016, "coupling_taken_at": "Li_Ga–H_i(0)", "Sommerfeld_factor_at_300_K": 28.0, "coefficient_at_300_K_cm³_per_s": 7.9e-07, "cross_section_cm²": {"150 K": 2.7e-13, "450 K": 8.4e-14}, "its_activation_energy_near_300_K_eV": -0.03}}, "agreement_between_methods": {"the_level_lies": {"in the gap's lower half": "HSE06, DD-r²SCAN, HISS and r²SCAN"}, "the_lower_barrier_on_the_curves_is": {"the hole's": "HSE06, DD-r²SCAN, HISS and r²SCAN"}, "the_electron's_capture_is": {"inverted": "HSE06, DD-r²SCAN, HISS and r²SCAN"}, "the_hole's_capture_is": {"inverted": "HSE06, DD-r²SCAN and HISS", "not inverted": "r²SCAN"}, "range_of_λ_among_the_hybrids_as_percent_of_its_mean": 18}, "atoms_in_HSE06": {"orbital_that_takes_the_carrier": "By Löwdin's projections at x = 0.5 and one k-point, which can make like atoms differ, it has 72% on O4 (mostly p) and 12% on O7 (mostly p), and 2% on the half of the atoms that is furthest from the defect.", "columns": "atom | place at x = 0, in Å from the defect's middle | move to x = 1, in Å | moments at x = 0 and 1, in μB | Bader charges likewise", "nearest_atoms": ["Li1 | -0.70 0.04 -0.81 | -0.08 -0.08 -0.02 | 0.01 0.00 | 0.89 0.89", "H1 | 0.70 -0.04 0.81 | -0.02 0.00 -0.03 | 0.00 0.00 | 0.58 0.59", "O1 | -0.20 -0.04 1.14 | 0.00 0.00 0.02 | 0.00 0.00 | -1.30 -1.30", "O2 | -1.71 1.51 -0.93 | 0.00 0.00 0.00 | 0.00 0.00 | -1.37 -1.37", "O3 | 0.77 -0.04 -1.98 | -0.01 0.01 -0.01 | 0.00 0.00 | -1.37 -1.37", "O4 | -1.66 -1.60 -1.01 | -0.06 0.01 0.09 | 0.77 0.00 | -0.83 -1.37", "O5 | 2.22 1.46 -0.02 | 0.01 0.01 -0.01 | 0.00 0.00 | -1.35 -1.35", "O6 | 2.23 -1.54 -0.03 | -0.01 0.01 0.00 | 0.00 0.00 | -1.35 -1.35", "O7 | -1.10 -1.56 -3.45 | 0.05 0.01 -0.23 | 0.13 0.00 | -1.27 -1.34", "Ga1 | -0.59 -3.10 -0.60 | -0.10 0.09 -0.01 | 0.01 0.00 | 1.98 1.97", "O8 | -1.05 1.48 -3.66 | 0.01 0.00 -0.01 | 0.00 0.00 | -1.33 -1.34", "O9 | -3.42 -0.06 -2.63 | 0.02 0.03 -0.01 | 0.00 0.00 | -1.34 -1.35", "Ga2 | -3.65 -1.55 -1.25 | 0.12 -0.01 0.05 | 0.01 0.00 | 2.04 2.04", "O10 | -5.49 -1.57 -1.91 | 0.06 0.00 0.00 | 0.00 0.00 | -1.35 -1.35"]}, "curves_in_HSE06": {"columns": "x | Q in u½Å | the cell's energy in eV above its own minimum, of Li_Ga–H_i(0) | of Li_Ga–H_i(-1). Brackets mark a point that the curve leaves out, as one charge's electrons are changing their state there or before it, and a dash one that wasn't obtained.", "points": ["-1.67 | -3.88 | 2.613 | (6.783)", "-1.24 | -2.88 | 1.408 | 5.046", "-0.82 | -1.90 | 0.605 | 3.428", "-0.40 | -0.93 | 0.143 | 2.071", "0.00 | 0.00 | 0.000 | 1.074", "0.25 | 0.58 | 0.055 | 0.612", "0.50 | 1.16 | 0.217 | 0.276", "0.75 | 1.74 | 0.479 | 0.070", "1.00 | 2.32 | (0.737) | 0.000", "1.35 | 3.14 | (1.011) | 0.148", "1.71 | 3.97 | – | 0.614", "2.06 | 4.78 | – | 1.417", "2.41 | 5.59 | – | 2.622"]}, "host_crystal": {"primitive_cell_Å": ["0.0000 3.0398 0.0000", "-1.3888 0.0000 5.6410", "6.1283 -1.5199 0.0022"], "supercell_matrix": [[-2, -2, -1], [-4, 1, 0], [1, -1, -2]], "nearest_image_Å": 12.6, "means_over_directions_in_r²SCAN": {"optical_permittivity": 3.78, "static_permittivity": 11.0, "mean_longitudinal_optical_phonon_meV": 80}, "masses_of_one_band_and_valley_in_HSE06": {"electron": {"density_of_states": 0.27, "harmonic_mean": 0.27}, "hole": {"density_of_states": 3.7, "harmonic_mean": 3.6}}}, "notes_on_the_results": {"notes_with_values_in_HSE06_unless_they_name_another_method": ["In HSE06 the carrier changes its orbital on the defect between the minima. The curves keep to one orbital, so barriers beyond that change are less sure."]}, "run_times": ["HSE06 relaxation and search for lower electronic states in our DFT code, 3 runs (171 atoms): 29 to 32 s each on one H100.", "HSE06 in our DFT code: both charges' relaxations, the points of both curves, and the searches for lower electronic states (171 atoms): 211 s on one H100.", "HSE06 relaxation of the perfect supercell, and band edges in the primitive cell, in our DFT code (170 atoms): 19 s on one H200.", "HSE06 electron–phonon couplings with the band edges in our DFT code (171 atoms): 175 s on one H100.", "DD-r²SCAN in our DFT code: both charges' relaxations, the points of both curves, and the searches for lower electronic states (171 atoms): 248 s on one H100.", "DD-r²SCAN relaxation of the perfect supercell, and band edges in the primitive cell, in our DFT code (170 atoms): 17 s on one H200.", "HISS in our DFT code: both charges' relaxations, the points of both curves, and the searches for lower electronic states (171 atoms): 271 s on one H100.", "HISS relaxation of the perfect supercell, and band edges in the primitive cell, in our DFT code (170 atoms): 51 s on one H200.", "r²SCAN in our DFT code: both charges' relaxations, the points of both curves, and the searches for lower electronic states (171 atoms): 1,011 s on 32 vCPUs (AMD EPYC 9755).", "r²SCAN relaxation of the perfect supercell, and band edges in the primitive cell, in our DFT code (170 atoms): 20 s on 32 vCPUs (AMD EPYC)."]}